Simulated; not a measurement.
{"title": "SnH₃* → SnH₂* + H*, at the two atoms of one dimer (Ge–SnH₃ and Ge–H) on Ge(001)-2×1", "sort": "decomposition of an adsorbed fragment", "process": "epitaxy on Ge from the vapour, or its doping, pretreatment or contamination", "equation": "SnH₃* → SnH₂* + H*", "surface": "Ge(001)-2×1: rows of dimers, eight to a cell. It is clean but for the reacting site. The site is the two atoms of one dimer (Ge and Ge), of which the first bears SnH₃ and the second H. In the equation, * marks a group on the surface.", "series": [{"series": "decomposition of an adsorbed fragment, as the reaction changes (crystal: Ge; face: (001)-2×1; cover of the other sites: none; site: the two atoms of one dimer; other atom's group: H)", "what_changes": "the reaction", "here": "SnH₃* → SnH₂* + H*, at the two atoms of one dimer (Ge–SnH₃ and Ge–H)"}, {"series": "decomposition of an adsorbed fragment, as the crystal changes (reaction: SnH₃* → SnH₂* + H*; face: (001)-2×1; cover of the other sites: none; site: the two atoms of one dimer; other atom's group: H)", "what_changes": "the crystal", "here": "Ge, at the two atoms of one dimer (Ge–SnH₃ and Ge–H)"}, {"series": "decomposition of an adsorbed fragment, as the site changes (reaction: SnH₃* → SnH₂* + H*; crystal: Ge; face: (001)-2×1; cover of the other sites: none; other atom's group: H)", "what_changes": "the site", "here": "at the two atoms of one dimer (Ge–SnH₃ and Ge–H)"}], "method": {"slab": "The slab has 7 atomic layers, and was built at the bulk's r²SCAN+rVV10 lattice constants. Its lowest two layers are held, as is the underside's ending of H. The top's reconstruction and cover were chosen, and weren't tested against others. For this record DFT relaxed all but the 64 held atoms of the slab's 149 (SnGe₁₁₂H₃₆), in a periodic cell of 16.00 by 16.00 Å at 90° (2.56 nm²) that is 25 Å high.", "dft": "Plane-wave PAW DFT in our DFT code, with a cutoff of 510 eV (around which the plane waves fade out), the single k-point (0.25, 0.25), Gaussian smearing of 0.02 eV and a dipole correction. Structures were converged on r²SCAN+rVV10's own forces, to 0.03 eV/Å unless a doubt says otherwise, by our optimiser, in which a learned potential only chooses the next point. Each energy is then a single point with a search for lower electronic states, magnetic ones included. The values in HSE06-D3(BJ), rev-vdW-DF2 and RPBE are such single points on r²SCAN+rVV10's structures, and not those methods' own minima or saddles. RPBE has no dispersion term, so can put a state that dispersion binds, as it does a large adsorbed molecule, far too high.", "search": "Paths were searched with the potential PET-MAD (PET-MAD-S 1.6, learned from r²SCAN without spin), with D3(BJ) added. From 7 choices of reacting atoms it relaxed 321 poses with the bonds half made, tried to climb from 48 of them to saddles, and drove the bonds from 30 other starts, and found 4 paths, repeats included. The choices were of these sorts: the group's H moves to a surface Ge atom that is two bonds from its site, and its Sn atom bonds to a surface Ge atom that is bonded to its site; the group's H moves to a surface Ge atom that is two bonds from its site, and its Sn atom bonds to a surface Ge atom that is two bonds from its site; the group's H moves to a surface Ge atom that is three or more bonds from its site, and its Sn atom bonds to a surface Ge atom that is bonded to its site; the group's H moves to a surface Ge atom that is three or more bonds from its site, and its Sn atom bonds to a surface Ge atom that is two bonds from its site. 2 of the lowest paths were then tried in DFT. A path, or another reaction altogether, may exist.", "zero_point_terms": "They are harmonic, from the vibrations of 13 atoms at and around the reacting bonds, with all the others held. Each is for r²SCAN+rVV10's own states, and needn't suit a method whose value is between others.", "warnings": "The optimiser's points go through the program's interface for dynamics, which can warn of a trajectory's energy whenever the search jumps to an unrelated structure. A real change of electronic state at a given structure shows against its single point, and is then listed as a doubt."}, "known_errors": ["This sort of step missed our check against measurements. Against a barrier that we estimated from the measured lifetime of SiH₃ on Si(001) and an assumed prefactor, with zero-point terms added and the lowest of our mechanisms, r²SCAN+rVV10 was 0.34 eV too low (36% of its size). On the same structures the error was 0.34 eV (37%) in HSE06-D3(BJ), 0.53 eV (56%) in rev-vdW-DF2, 0.40 eV (43%) in RPBE.", "In 94 random steps of this kind, a second search with two to four times the tries found a path more than 0.1 eV lower, or one with no barrier, in 6, where barriers averaged 1.0 eV. Six slower ones hadn't ended, and neither search can find a mechanism that wasn't among its routes.", "On our structures, mostly of non-metals, VASP's single points repeated 133 of r²SCAN+rVV10's barriers to 0.008 eV on average (1% of their mean size), and 159 reaction energies to 0.012 eV (1%). A finer k-mesh moved such values by under 0.01 eV on average (under 1%), and by 0.17 eV at most.", "Energies are electronic ones, extrapolated to no smearing, with no zero-point, thermal or entropy terms and no spin–orbit coupling. They hold for this slab and coverage, and the slab's size wasn't varied for this case."], "doubts": ["Some of these results are doubtful; see the notes after them."], "reacting_bonds": {"where_the_product's_search_began": "the group's H moves to a surface Ge atom that is two bonds from its site, and its Sn atom bonds to a surface Ge atom that is two bonds from its site", "bonds_to_form": ["H149–Ge15", "Sn146–Ge7"], "bonds_to_break": ["Sn146–H149"]}, "outcome": "No path for this step was found, so the barrier is unknown. One search ended thus: “A fragment took another site first.” The surface after the step is the product that the potential put first, relaxed by DFT. The lowest product found is another.", "values": [{"quantity": "barrier", "definition": "No path was found.", "eV": null}, {"quantity": "reaction energy", "definition": "The energy of the surface after the step less that of the surface before the step. It's negative where the step releases energy.", "eV": {"r²SCAN+rVV10": -0.52, "HSE06-D3(BJ)": -0.37, "rev-vdW-DF2": -0.1, "RPBE": -0.03}, "agreement": "The slab's 3 methods with dispersion agree on the sign, and span 0.42 eV, or 81% of r²SCAN+rVV10's value.", "zero_point_term_to_add_eV": {"r²SCAN+rVV10": 0.02}}, {"quantity": "reaction energy to the lowest product found", "definition": "The same equation's energy, to the lowest product of a separate search over sites and conformers, which was built by rule and relaxed by DFT. No path to that product was calculated. This case's series take this value. Its route or site, before it relaxed: the group's Sn atom bridges to a Ge atom of the next dimer along the row, and what it loses takes that dimer's other atom. In it Ge15 is bonded to Ge27, Ge16, Ge31 and Sn146; Ge16 is bonded to H147, Ge28, Ge32 and Ge15; Sn146 is bonded to H148, H149, Ge11 and Ge15; H147 is bonded to Ge16.", "eV": {"r²SCAN+rVV10": -0.83, "HSE06-D3(BJ)": -0.76, "rev-vdW-DF2": -0.61, "RPBE": -0.53}, "agreement": "The slab's 3 methods with dispersion agree on the sign, and span 0.22 eV, or 27% of r²SCAN+rVV10's value. RPBE, without dispersion, has the same sign as r²SCAN+rVV10."}], "states": {"about": "All of these are r²SCAN+rVV10's, unless a key names another method. An atom's number is its place in the cell, and a bonded neighbour is any atom within about 1.3 times the sum of the covalent radii, which at a saddle can be a mere contact. Energies count from the surface before the step, with any arriving gas far away. Stiff vibrations are the harmonic ones above 1300 cm⁻¹, of the atoms around the reacting bonds alone. Bader's charges are left out where their basins were doubtful, and on a slab with covalent bonds between like atoms, where their signs can mislead. Löwdin's are on another scale, and are too positive by the electrons that their orbitals miss, as their mean shows. Atoms' moments are Hirshfeld's. A slab's gap and edges are those of the whole thin slab at its k-points, surface states and underside included, so they aren't the material's own. Those points omit Γ, so they can overstate even the slab's gap, and serve only to compare states. The dipole is the whole cell's, and is positive where its positive end is on top.", "in_order": [{"state": "the surface before the step", "is": "a minimum", "energy_eV": 0.0, "lengths_Å": {"H149–Ge15": 4.6, "Sn146–Ge7": 5.08, "Sn146–H149": 1.71}, "stiff_vibrations_per_cm": [1862, 1906, 1916], "bonded_neighbours_Å": {"Ge7": "Ge19 2.44, Ge23 2.44, Ge8 2.51", "Ge15": "Ge31 2.44, Ge27 2.44, Ge16 2.51", "Sn146": "H148 1.71, H149 1.71, H147 1.72, Ge11 2.61", "H149": "Sn146 1.71"}, "loewdin_charges_e": {"Ge7": 0.2, "Ge15": 0.2, "Sn146": 0.51, "H149": -0.09, "mean of all atoms": 0.03}, "gap_eV": {"r²SCAN+rVV10": 0.75, "HSE06-D3(BJ)": 1.1}, "band_edges_from_the_vacuum_eV": {"r²SCAN+rVV10": {"highest_filled": -5.11, "lowest_empty": -4.36}, "HSE06-D3(BJ)": {"highest_filled": -5.22, "lowest_empty": -4.11}}, "dipole_e_Å": -0.06}, {"state": "the surface after the step", "is": "a minimum", "energy_eV": -0.52, "lengths_Å": {"H149–Ge15": 1.54, "Sn146–Ge7": 2.7, "Sn146–H149": 6.05}, "stiff_vibrations_per_cm": [1830, 1855, 2047], "bonded_neighbours_Å": {"Ge7": "Ge23 2.46, Ge19 2.52, Ge8 2.53, Sn146 2.70", "Ge15": "H149 1.54, Ge27 2.46, Ge31 2.47, Ge16 2.52", "Sn146": "H148 1.72, H147 1.72, Ge11 2.70, Ge7 2.70", "H149": "Ge15 1.54"}, "loewdin_charges_e": {"Ge7": -0.07, "Ge15": 0.09, "Sn146": 0.47, "H149": -0.01, "mean of all atoms": 0.03}, "moments_muB": {"cell": 0.0, "Ge8": 0.52, "Ge16": -0.52}, "gap_eV": {"r²SCAN+rVV10": 0.72, "HSE06-D3(BJ)": 1.06}, "band_edges_from_the_vacuum_eV": {"r²SCAN+rVV10": {"highest_filled": -5.04, "lowest_empty": -4.32}, "HSE06-D3(BJ)": {"highest_filled": -5.14, "lowest_empty": -4.08}}, "dipole_e_Å": 0.0}]}, "structures": {"about": "Positions in Å of the reacting groups and the atoms that hold them, with the vacuum along +z. The slab is periodic in its plane, so two bonded atoms may be printed a cell apart. The minima and saddles are r²SCAN+rVV10's.", "the surface before the step": "Ge7 9.04 3.96 14.93; Ge8 11.42 4.02 15.74; Ge11 8.81 8.00 15.34; Ge15 9.04 12.04 14.93; Ge16 11.42 11.98 15.74; Ge19 8.09 1.86 14.13; Ge23 8.10 6.03 14.04; Ge27 8.10 9.97 14.04; Ge31 8.09 14.14 14.14; Sn146 7.44 8.00 17.56; H147 5.78 7.99 17.10; H148 7.76 6.61 18.50; H149 7.74 9.41 18.48", "the surface after the step": "Ge7 8.66 4.15 15.34; Ge8 11.18 4.06 15.35; Ge11 8.72 7.82 15.35; Ge15 8.68 12.02 15.36; Ge16 11.20 11.98 15.39; Ge19 8.07 1.95 14.24; Ge23 8.18 6.00 13.79; Ge27 8.07 9.95 14.18; Ge31 8.09 14.10 14.15; Sn146 7.94 5.99 17.18; H147 6.22 6.03 17.29; H148 8.58 5.99 18.77; H149 8.19 12.03 16.81"}, "notes_on_the_results": {"doubts": ["A further relaxation, which began with an unpaired electron on each lone dangling bond, lowered the surface after the step by 0.09 eV in r²SCAN+rVV10, and the values use that form. The way to it wasn't calculated, and any other state with two such bonds may be too high by about as much."]}, "run_times": ["relaxations with the learned potential PET-MAD and D3(BJ) (149 atoms): 80 s on 8 vCPUs (AMD EPYC).", "r²SCAN+rVV10 relaxation in our DFT code, with the learned potential PET-MAD choosing the steps, 9 runs (149 to 151 atoms): 180 to 1,289 s each on 16 vCPUs (AMD EPYC, Intel Xeon).", "r²SCAN+rVV10 single point in our DFT code, with a search for lower electronic states, 8 runs (149 atoms): 225 to 1,710 s each on 16 vCPUs (AMD EPYC, Intel Xeon, Intel Xeon Platinum 8259CL).", "search for the step's paths with the learned potential PET-MAD and D3(BJ), 2 runs (149 atoms): 8,712 to 12,447 s each on 16 vCPUs (AMD EPYC).", "r²SCAN+rVV10 search for saddles and their ends in our DFT code, with the learned potential PET-MAD choosing the steps, 2 runs (149 atoms): 4,848 to 27,216 s each on 16 vCPUs (AMD EPYC, Intel Xeon).", "search for the lowest product with the learned potential PET-MAD and D3(BJ) (149 atoms): 846 s on 16 vCPUs (AMD EPYC).", "rev-vdW-DF2 single point in our DFT code, with a search for lower electronic states, 3 runs (149 atoms): 246 to 347 s each on 16 vCPUs (AMD EPYC, Intel Xeon).", "RPBE single point in our DFT code, with a search for lower electronic states, 3 runs (149 atoms): 216 to 629 s each on 16 vCPUs (Intel Xeon).", "HSE06-D3(BJ) single point in our DFT code, with a search for lower electronic states, 3 runs (149 atoms): 38 to 40 s each on one H100.", "r²SCAN+rVV10 force constants by finite differences in our DFT code, 2 runs (149 atoms): 3,985 to 13,272 s each on 16 vCPUs (Intel Xeon)."]}